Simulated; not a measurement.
{"formula": "Cu4CoGe2S7", "space_group": "C2", "property": "electric field gradients and quadrupole couplings", "method": {"name": "r²SCAN", "program": "dft", "known_error": "In our tests on 74 crystals, none a known magnet or with a U, 83 quadrupole couplings lay typically 10% from the measured ones, but small ones can be far off, and in four salts with nearly degenerate d orbitals Fe's Mössbauer splittings were mostly 1.6 to 3 times too large."}, "notes": ["The gradients are for atoms at rest. Vzz is the tensor's principal value of largest size. A coupling is the size of eQVzz/h, for the isotope's tabulated quadrupole moment Q (Stone, IAEA, INDC(NDS)-0833, 2021). A site's number counts its element's sites in the structure's order.", "The gradients are those of the magnetic state, whose order, uneven filling of the orbitals or slight distortion can give a site a gradient or an asymmetry that the structure's symmetry forbids. Where it makes a site's atoms differ, the largest is given. An NQR line leaves out the hyperfine field of that order, which would split it.", "The remaining notes are on the crystal's structure and ground state.", "r²SCAN can choose the wrong magnetic order, or give one to a crystal that really has none."], "caution": "The crystal's structure or ground state is in some doubt; see the notes after the results.", "structure": {"cell": {"a": 11.731, "b": 5.283, "c": 8.289, "beta": 98.02}, "sites": [["Cu", "4c", 0.1423, 0, 0.4335], ["Cu", "4c", 0.2124, 0.5056, 0.1425], ["Co", "2a", 0, 0.0104, 0], ["Ge", "4c", 0.0743, 0.5206, 0.7192], ["S", "2b", 0, 0.2644, 0.5], ["S", "4c", 0.0713, 0.7604, 0.2147], ["S", "4c", 0.1432, 0.2577, 0.9251], ["S", "4c", 0.2166, 0.7507, 0.6452]], "relaxed_in": "r²SCAN", "starting_structure": "a calculated one from the Open Quantum Materials Database"}, "values": {"sites": {"Cu1": {"Vzz_1e21_V_per_m2": 1.07, "asymmetry": 0.55, "Vzz_axis": "at 79° to its shortest bond (to S)", "isotope": "63Cu", "quadrupole_coupling_size_MHz": 5.67, "highest_NQR_line_MHz": 2.98}, "Cu2": {"Vzz_1e21_V_per_m2": -1.55, "asymmetry": 0.64, "Vzz_axis": "at 43° to its shortest bond (to S)", "isotope": "63Cu", "quadrupole_coupling_size_MHz": 8.24, "highest_NQR_line_MHz": 4.39}, "Co": {"Vzz_1e21_V_per_m2": 3.99, "asymmetry": 0.01, "isotope": "59Co", "quadrupole_coupling_size_MHz": 40.5, "highest_NQR_line_MHz": 8.68}, "Ge": {"Vzz_1e21_V_per_m2": 5.73, "asymmetry": 0.51, "isotope": "73Ge", "quadrupole_coupling_size_MHz": 27.2, "highest_NQR_line_MHz": 4.43}, "S1": {"Vzz_1e21_V_per_m2": -12.1, "asymmetry": 0.73, "isotope": "33S", "quadrupole_coupling_size_MHz": 20.3, "highest_NQR_line_MHz": 11.0}, "S2": {"Vzz_1e21_V_per_m2": 12.7, "asymmetry": 0.11, "isotope": "33S", "quadrupole_coupling_size_MHz": 21.3, "highest_NQR_line_MHz": 10.7}, "S3": {"Vzz_1e21_V_per_m2": 12.9, "asymmetry": 0.13, "isotope": "33S", "quadrupole_coupling_size_MHz": 21.7, "highest_NQR_line_MHz": 10.9}, "S4": {"Vzz_1e21_V_per_m2": 13.6, "asymmetry": 0.04, "isotope": "33S", "quadrupole_coupling_size_MHz": 22.9, "highest_NQR_line_MHz": 11.5}}}, "ground_state": {"method": "r²SCAN", "program": "dft", "energy_above_hull_meV_per_atom": 1, "magnetic_order": "antiferromagnetic"}, "notes_on_the_results": {"notes": ["By Löwdin's projections, Cu1's d orbitals hold 9.78 electrons, and dxy + dx²−y² − (dxz + dyz)/2 − dz² is −0.01, with z along the axis of Vzz; Cu2's d orbitals hold 9.77 electrons, and dxy + dx²−y² − (dxz + dyz)/2 − dz² is −0.02, with z along the axis of Vzz. These counts move charge from anions to cations, so they compare only between sites with like neighbours, and to about 0.03 electron. A positive imbalance makes Vzz more positive, but uneven p orbitals, which aren't counted, often outweigh it.", "The remaining notes are on the crystal's structure and ground state.", "Without a U, the gap in r²SCAN of a compound with moments on an open d shell can be several times too narrow."]}, "run_times": {"this_property": ["r²SCAN single point with electric field gradients (28 atoms, 96 k-points, spin-polarised): 2.0 min on 16 vCPUs (AMD EPYC).", "r²SCAN single point (28 atoms, 96 k-points, spin-polarised): 2.7 min on 16 vCPUs (AMD EPYC).", "Together these used 76 vCPU-minutes."]}}